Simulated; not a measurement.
{"formula": "BaRu2O6", "space_group": "P-31m", "property": "band gap", "method": {"name": "HSE06, without phonons or spin–orbit coupling", "program": "dft", "known_error": "In our one test on a magnet of a 4d or 5d metal HSE06's gap was about 2 eV wider than the measured one, and in 44 magnetic insulators of 3d metals it missed by 0.7 eV on average."}, "notes": ["HSE06's band edges were sought on its k-mesh, at points where the ground state's bands lie at or near their edges, and where its own levels pointed to a narrower gap. So a place that symmetry doesn't fix is usually taken from those bands, and is only rough.", "Coordinates of k are in the reciprocal axes of the conventional cell.", "The remaining notes are on the crystal's structure and ground state.", "r²SCAN can choose the wrong magnetic order, or give one to a crystal that really has none."], "caution": "The crystal's structure or ground state is in some doubt; see the notes after the results.", "values": {"band_gap_eV": 2.19, "gap_type": "indirect", "valence_top_at": "near k = (0.34, 0.33, 0.02)", "conduction_bottom_at": "Γ", "least_direct_gap_eV": 2.28, "least_direct_gap_at": "near k = (0.34, 0.33, 0)"}, "structure": {"cell": {"a": 5.248, "c": 5.636}, "sites": [["Ba", "1a", 0, 0, 0], ["Ru", "2d", "1/3", "2/3", 0.5], ["O", "6k", 0.385, 0, 0.3123]], "relaxed_in": "r²SCAN", "starting_structure": "a calculated one from the Open Quantum Materials Database"}, "ground_state": {"method": "r²SCAN", "program": "dft", "energy_above_hull_meV_per_atom": 0, "band_gap_eV": 0.91, "magnetic_order": "antiferromagnetic"}, "notes_on_the_results": {"notes": ["The remaining notes are on the crystal's structure and ground state.", "The ground state leaves out spin–orbit coupling, which is strong on Ru, and can change or remove the moments, and with them the order and any gap."]}, "run_times": {"this_property": ["HSE06 single point with band energies (9 atoms, 4×4×4 k-mesh, bands at 4 k-points, spin-polarised): 58 s on 16 vCPUs (AMD EPYC)."]}}